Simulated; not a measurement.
{"formula": "BaMgSn", "space_group": "P4/nmm", "property": "Mössbauer parameters", "of": {"nucleus": "119Sn"}, "method": {"name": "r²SCAN", "program": "dft", "known_error": "In our tests its isomer shifts missed 27 measured ones by 0.12 mm/s on average, and its splittings were typically a quarter off, and too large for tin(II)."}, "notes": ["The parameters are for atoms at rest. Velocities are for the γ ray of 23.87 keV. The splitting has the sign of eQVzz, for the excited level's tabulated quadrupole moment Q of −132 mb (Stone, IAEA, INDC(NDS)-0833, 2021).", "The isomer shift is against CaSnO₃ or SnO₂, from the density at the nucleus by a straight line that is fitted to the measured shifts of 27 sites. How well it ranks similar crystals hasn't been tested.", "Spin–orbit coupling is left out, which can move the gradients at and beside Sn. In our tests it moved some heavy elements' by next to nothing, and Bi's in Bi₂Se₃ by over half."], "caution": "The crystal's structure or ground state is in some doubt; see the notes after the results.", "values": {"sites": {"Sn": {"isomer_shift_mm_per_s": 1.86, "quadrupole_splitting_mm_per_s": -0.28, "Vzz_1e21_V_per_m2": 3.42, "asymmetry": 0, "Vzz_axis": "along c"}}}, "structure": {"origin_choice": 2, "cell": {"a": 4.938, "c": 8.185}, "sites": [["Ba", "2c", 0.25, 0.25, 0.3315], ["Mg", "2a", 0.75, 0.25, 0], ["Sn", "2c", 0.25, 0.25, 0.789]], "relaxed_in": "r²SCAN", "starting_structure": "a calculated one from the Alexandria database"}, "ground_state": {"method": "r²SCAN", "program": "dft", "energy_above_hull_meV_per_atom": 0, "magnetic_order": "none"}, "notes_on_the_results": {"notes": ["By Löwdin's projections, Sn's valence shell holds 1.50 s and 3.80 p electrons, of which the p orbital along the axis of Vzz holds 1.28 electrons, and the two across it 1.26 each on average. These counts move charge from anions to cations, so they compare only between sites with like neighbours, and to about 0.03 electron. In our tests an imbalance of under 0.2 electron followed the gradient poorly. In a few test crystals an s electron was worth about +3.6 mm/s of shift, and a p electron −0.4.", "The remaining notes are on the crystal's structure and ground state.", "Learned potentials relaxed some other structures of this formula and put them higher, and DFT didn't calculate them, so one may still be lower."]}, "run_times": {"this_property": ["r²SCAN single point with electric field gradients (6 atoms, 1,960 k-points): 11 s on 16 vCPUs (AMD EPYC).", "r²SCAN single point with electric field gradients (6 atoms, 968 k-points): 20 s on 4 vCPUs (AMD EPYC).", "r²SCAN single point (6 atoms, 432 k-points): 15 s on 4 vCPUs (AMD EPYC).", "Together these used 5.3 vCPU-minutes."]}}